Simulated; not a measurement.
{"fragment": "CF3CHO", "formula": "C2HOF3", "covered_by": "N*, 4 in the cell, or 3.9 a nm²", "face": "Ir(111)", "about": "Part of a network of reactions for the thermal atomic layer deposition of Ir on itself. The slab was cut from the crystal at rev-vdW-DF2's lattice (a = 3.859 Å), and is 11.1 Å thick, with its lowest 67% of atoms held. In rev-vdW-DF2's tests of this slab with Cl, CO and an adatom, a finer k-mesh than the energies' moved an energy of adsorption by up to 0.02 eV (1.0%), a wider cell (where the site was the same) by 0.05 eV (2.3%), and more held layers by 0.06 eV (2.9%), where the percentages are of those energies' mean size.", "method": "Plane-wave PAW DFT in our DFT code. rev-vdW-DF2 made the structures and vibrations, from starts that learned potentials proposed, and r²SCAN+rVV10, optB88-vdW and RPBE are single points on those structures. optB88-vdW is close kin to rev-vdW-DF2, so their agreement shows little. RPBE has no dispersion, so it binds large fragments too weakly, to the slab and to each other. A star marks what is adsorbed. Energies are electronic, with no zero-point energy unless they say so. PET-MAD ran with D3 dispersion. The slab is Ir96, with its lowest 64 atoms held, in a cell of 1.03 nm² by 30 Å, with a dipole correction. Its k-mesh is 2×2 shifted for structures and 3×3 shifted for energies, which are extrapolated from a Gaussian smearing of 0.2 eV. Each energy had a search for lower electronic states. rev-vdW-DF2's also tested for a magnet, and the other methods have spin only where it found one. In a bond or a structure the slab's atoms are marked (s) and the layer's (l), and z is from the slab's highest atom under the layer alone. Atoms count as bonded within 1.22 times the sum of their covalent radii plus 0.1 Å, and hollows of different stacking aren't told apart. Wavenumbers are with the slab held still, so by the reduced mass the stretch of a bond to one of its atoms is too low, by up to about half where that atom is much the lighter. The layer is held still too, so the stretch of a heavy atom's bond to one of its light atoms can be several times too low. The layer's copies are spectators, and whatever the equation names is added to them. Every structure has that same count, which stay whole on the slab but are arranged anew, and its energy is taken against the layer alone, as its own search arranged it, which needn't be the lowest way. What is added can squeeze the spectators into the rest of a small cell, which can cost more than on a wide face at this coverage. Only a metal atom that is added, bare or in a complex, may bond to spectators, and not if one of its ligands is their like. Any other bond to one counts as another species, and so as another step. Whether such a layer would form, or last at a process's temperature, isn't tested here.", "the_layer_alone_in_rev-vdW-DF2": {"copies_by_their_bonds": {"N to 3 Ir": 4}}, "known_errors": ["Against 9 binding energies of H, O and small molecules on Ru, Rh and Ir, derived from measurements, the mean absolute error was 0.33 eV (29% of the mean size) in rev-vdW-DF2, 0.49 (43%) in r²SCAN+rVV10, 0.33 (29%) in optB88-vdW and 0.29 (25%) in RPBE. In rev-vdW-DF2, all of them were too strong. RPBE's error is mostly that of NH₃ and two alkanes, which it binds too weakly or not at all. In rev-vdW-DF2, 7 differences between them of over 0.2 eV (0.61 on average) were 25% off, and 100% had the right sign. So rev-vdW-DF2 missed our pass mark (0.2 eV and 25%, with differences under 50% off and 85% right in sign). Trends between faces are barely tested. No measured case had a halogen, a precursor or a large ligand, or was on Mo or a compound.", "That check is of clean faces. Among spectators only two values were checked, water's binding among O on Ru and CO's barrier to burning among O on Rh (with 0.44 of a layer, against the measured 0.5), and the mean absolute error was 0.18 eV (20% of the mean size) in rev-vdW-DF2, 0.33 (37%) in r²SCAN+rVV10, 0.18 (21%) in optB88-vdW and 0.27 (30%) in RPBE. These are too few for a pass.", "A lower arrangement may exist. A fragment that is no step's reactant has seldom had such a start.", "Of 161 random states and tops on covered faces, a search twice as long from another seed found one lower by over 0.1 eV for 29 (18%), by 1.12 eV at most, and only a higher one for 25. It found one for 1 of the 2 that had none.", "In 14 random cases with no spin in the narrower cells, VASP's r²SCAN+rVV10 gave the saddles' heights over their two ends within 0.008 eV of this program's on average (1.0% of their mean size), and 0.04 eV at worst."], "search": "The learned potential PET-MAD relaxed 72 starts, and then 32 changes to the lowest. Another learned potential relaxed the lowest again. DFT relaxed 5 of the proposed structures.", "reaction": "CF3CHO(g) → CF3CHO*", "its_energy_eV": {"covered": {"rev-vdW-DF2": -0.77, "r²SCAN+rVV10": -1.1, "optB88-vdW": -0.8, "RPBE": 0.32, "range": "1.42 eV, 190% of their mean size (0.33 eV without RPBE)", "signs": "differ, but only by RPBE's"}, "clean": {"rev-vdW-DF2": -1.14, "r²SCAN+rVV10": -1.5, "optB88-vdW": -1.15, "RPBE": -0.02}}, "rise_from_the_clean_face_eV": {"rev-vdW-DF2": 0.36, "r²SCAN+rVV10": 0.39, "optB88-vdW": 0.35, "RPBE": 0.35, "range": "0.04 eV, 11% of their mean size (0.04 eV without RPBE)", "signs": "agree"}, "in_rev-vdW-DF2": {"bonded": "O to 1 Ir; C to 1 Ir", "bonded_on_the_clean_face": "O to 2 Ir; C to 1 Ir", "bonds_to_the_slab_Å": {"O1–Ir(s)": [2.01], "C2–Ir(s)": [2.14]}, "own_bonds_Å": {"O1–C2": 1.38, "C2–H3": 1.11, "C2–C4": 1.53, "C4–F5": 1.36, "C4–F6": 1.35, "C4–F7": 1.35}, "bader_charge_e": -0.53, "bader_charges_e": {"O1": -0.9, "C2": 0.46, "H3": 0.05, "C4": 1.74, "F5": -0.64, "F6": -0.63, "F7": -0.61}, "work_function_eV": {"the_layer_alone": 5.93, "with_it": 6.28}, "wavenumbers_cm-1": "41 53 69 130 168 222 244 398 477 512 544 609 673 821 921 1049 1088 1113 1172 1276 2812", "to_the_nearest_spectators_Å": ["F5–N(l) 3.20", "F6–N(l) 3.36", "F6–N(l) 3.70"], "structure_Å": "O1 0.00 0.00 1.94; C2 -0.49 1.29 2.02; H3 0.31 2.01 2.31; C4 -1.57 1.41 3.10; F5 -2.66 0.63 2.88; F6 -2.00 2.69 3.20; F7 -1.06 1.05 4.30; Ir(s) 0.39 -0.39 0.01; Ir(s) -1.02 1.88 0.03; N(l) -2.38 -1.99 1.07; N(l) -0.91 5.10 1.13; N(l) -3.84 5.13 1.13"}, "run_times": ["a search for a fragment's layers with the learned potential PET-MAD (116 atoms): 1,474 s on 16 vCPUs (AMD EPYC).", "anneals by molecular dynamics, and relaxations with a learned potential, and not DFT (100 atoms): 90 s on one shared H100.", "relaxations with a learned potential, and not DFT, 2 runs (100 to 107 atoms): 1 s each on one shared H100.", "rev-vdW-DF2 relaxation of a slab in our DFT code, 9 runs (100 to 107 atoms): 60 to 258 s each on 16 vCPUs (AMD EPYC, Intel Xeon).", "rev-vdW-DF2 single point on a slab in our DFT code, with a search for lower electronic states, 5 runs (100 to 107 atoms): 46 to 663 s each on 16 vCPUs (AMD EPYC).", "a search for a fragment's poses with the learned potential PET-MAD (103 atoms): 767 s on 16 vCPUs (AMD EPYC).", "a search for a fragment's poses among spectators with the learned potential PET-MAD (107 atoms): 284 s on 16 vCPUs (AMD EPYC).", "r²SCAN+rVV10 single point on a slab in our DFT code, with a search for lower electronic states, 2 runs (100 to 107 atoms): 337 to 398 s each on 16 vCPUs (AMD EPYC, Intel Xeon).", "optB88-vdW single point on a slab in our DFT code, with a search for lower electronic states, 2 runs (100 to 107 atoms): 130 to 189 s each on 16 vCPUs (Intel Xeon).", "RPBE single point on a slab in our DFT code, with a search for lower electronic states, 2 runs (100 to 107 atoms): 135 to 143 s each on 16 vCPUs (AMD EPYC, Intel Xeon).", "rev-vdW-DF2 force constants of an adsorbate by finite differences in our DFT code, 2 runs (107 atoms): 518 to 1,118 s each on 16 vCPUs (AMD EPYC)."]}